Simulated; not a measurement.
{"formula": "CsMnS3", "space_group": "P-1", "property": "band gap", "method": {"name": "HSE06, without phonons or spin–orbit coupling", "program": "dft", "known_error": "In our tests HSE06 and r²SCAN disagreed on which magnets are half-metals, as on Co₂MnSi and Co₂FeSi, and we have no test of one spin's gap against measurement."}, "notes": ["HSE06 exaggerates a metal's splitting of the spins, and can make a half-metal of one that really has no such gap, or no moments.", "The calculation keeps the crystal's symmetry, so it could miss a gap that needs orbitals or charges to order, or atoms to pair.", "The remaining notes are on the crystal's structure and ground state.", "Without a U, r²SCAN+rVV10 can turn an insulating sulfide or selenide with moments into a metal, as r²SCAN did GaV₄S₈ in our tests, though most such metals had no gap in HSE06 either.", "r²SCAN+rVV10 can give a metal moments that are too large, or that the real one lacks, and can choose the wrong order."], "caution": "The crystal's structure or ground state is in some doubt; see the notes after the results.", "structure": {"cell": {"a": 6.287, "b": 7.198, "c": 7.19, "alpha": 95.04, "beta": 108.85, "gamma": 114.37}, "sites": [["Cs", "2i", 0.2241, 0.3634, 0.1765], ["Mn", "2i", 0.2302, 0.9345, 0.5154], ["S", "2i", 0.1772, 0.6189, 0.5947], ["S", "2i", 0.1866, 0.1798, 0.6943], ["S", "2i", 0.3555, 0.9323, 0.2541]], "relaxed_in": "r²SCAN+rVV10", "starting_structure": "a calculated one from the Open Quantum Materials Database"}, "values": {"band_gap_eV": 0.0, "gap_of_one_spin_eV": 2.86}, "ground_state": {"method": "r²SCAN+rVV10", "program": "dft", "energy_above_hull_meV_per_atom": 61, "band_gap_eV": 0.0, "magnetic_order": "ferromagnetic", "kind_of_order_is_decided_in_this_method": false}, "notes_on_the_results": {"notes": ["The valence and conduction bands overlap, by at least 0.59 eV.", "It is a half-metal in HSE06: the minority spin has a gap of 2.86 eV, with the Fermi level about 0.6 eV above the gap's lower edge.", "In r²SCAN+rVV10 it is a half-metal too.", "The remaining notes are on the crystal's structure and ground state.", "The magnetic order is undecided, since the lowest states are too close to rank with confidence."]}, "run_times": {"this_property": ["HSE06 single point with band energies, 2 runs (10 atoms, 72 k-points, bands at 9 k-points, spin-polarised): 60 to 64 s each on 32 vCPUs (Intel Xeon).", "PBEsol+U single point, 2 runs (10 atoms, 12 k-points, spin-polarised): 8 s each on 4 vCPUs (Intel Xeon).", "PBEsol+U search for the lowest filling of the orbitals (10 atoms, 12 k-points, spin-polarised, light settings): 7 s on 4 vCPUs (Intel Xeon).", "Together these used 68 vCPU-minutes."]}}